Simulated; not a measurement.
{"formula": "Ge(NH2)2F2", "space_group": "C2/m", "property": "orbital make-up of the electronic states", "method": {"name": "r²SCAN+rVV10, with Löwdin's projections of the states", "program": "our DFT code", "known_error": "In our tests on 61 crystals, our DFT code and VASP agreed within 0.05 eV on a centre and 1 point on a share nine times in ten, but another choice of orbitals often changes a share by 10 to 60% of itself, and typically moves a centre by 0.1 eV, or by 0.3 for an early metal's d and 0.7 for a metal's p."}, "notes": ["Our DFT code projects the states on free atoms' orbitals, made orthogonal by Löwdin's method, and our own script averages over energy, so counts and shares are approximate.", "A shell's centre is the mean energy of the middle 80% of its filled states, over all its element's atoms, and its marks are the means around their 10% and 90% points. Its count includes its share of the bonds, so a formally empty shell has one too.", "What a shell has below the lowest energy that is counted, as in the 2s bands of N, O and F, is left out, so its count can be short.", "Energies are from the valence-band top, and states are counted down to −12 eV, or −17 for Ge 4s. A shell may have gaps between its marks, so its centre is a mean and needn't be a level. Weight in a distant band can pull a mark far out, and the centre too.", "The shares of the highest filled and the lowest empty state are means over any states that are degenerate with them. Those within 0.3 eV can differ, since a flatter band nearby can outweigh that state.", "The rest of the states lies in shells that aren't named, such as most elements' outer s, or in no orbital, as between the atoms.", "The remaining notes are on the crystal's structure and ground state.", "The gap in r²SCAN+rVV10 is typically 20 to 30% too narrow, by our tests."], "structure": {"cell": {"a": 10.311, "b": 2.967, "c": 4.879, "beta": 105.76}, "sites": [["Ge", "2a", 0, 0, 0], ["N", "4i", 0.3957, 0, 0.7788], ["H", "4i", 0.2979, 0, 0.7885], ["H", "4i", 0.3963, 0, 0.5702], ["F", "4i", 0.1136, 0, 0.7675]], "relaxed_in": "r²SCAN+rVV10", "starting_structure": "a calculated one, made by putting other elements into a structure from the Materials Project or the Crystallography Open Database and relaxing it with the learned potential PET-OMat"}, "values": {"filled_shells": {"Ge 4s": {"electrons_per_atom": 0.7, "centre_eV": -8.25, "lower_mark_eV": -12.5, "upper_mark_eV": -5.5}, "Ge 4p": {"electrons_per_atom": 1.1, "centre_eV": -4.71, "lower_mark_eV": -6.7, "upper_mark_eV": -2.3}, "N 2p": {"electrons_per_atom": 4.3, "centre_eV": -4.33, "lower_mark_eV": -7.5, "upper_mark_eV": -1.1}, "H 1s": {"electrons_per_atom": 0.4, "centre_eV": -6.13, "lower_mark_eV": -7.6, "upper_mark_eV": -3.3}, "F 2p": {"electrons_per_atom": 5.6, "centre_eV": -3.28, "lower_mark_eV": -5.8, "upper_mark_eV": -2.1}}, "shares_within_0.3_eV_of_the_valence_band_top_percent": {"N 2p": 96, "F 2p": 1, "Ge 4p": 1, "the rest": 2}, "shares_within_0.3_eV_of_the_conduction_band_bottom_percent": {"Ge 4s": 30, "H 1s": 23, "N 2p": 5, "F 2p": 3, "Ge 4p": 1, "the rest": 37}, "shares_of_the_highest_filled_state_percent": {"N 2p": 98, "the rest": 2}, "shares_of_the_lowest_empty_state_percent": {"Ge 4s": 31, "H 1s": 25, "N 2p": 4, "F 2p": 3, "the rest": 38}}, "ground_state": {"method": "r²SCAN+rVV10", "program": "our DFT code", "energy_above_hull_meV_per_atom": 0, "magnetic_order": "none"}, "run_times": {"this_property": ["Our DFT code, r²SCAN+rVV10 single point with density of states (9 atoms, 486 k-points, 4,332-point k-mesh for the density of states): 21 s on 16 vCPUs (Intel Xeon)."]}}